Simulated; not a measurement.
{"formula": "Sr2TbAlSe5", "space_group": "Cmc2_1", "property": "point defect", "of": {"defect": "interstitial H"}, "method": {"name": "r²SCAN+rVV10 supercell at one k-point, searched from several starting structures in PBEsol, corrected for its size, and set against HSE06's band edges", "program": "VASP 6.6.1, with our DFT code for the band edges and the permittivity, and pydefect 0.10.1 for the correction", "known_error": "Hydrogen's levels were 0.07 eV from measured ones on average in eight semiconductors; formation energies were 0.5 eV off for Schottky and Frenkel pairs, nearly all in halides, and a like calculation of neutral oxygen vacancies was 0.8 eV off."}, "notes": ["Charges from +1 to −1 were calculated, in a supercell of 54 atoms whose images lie 11.0 Å apart. There, at one mean-value k-point, away from Γ, VASP relaxed eleven defect structures with PBEsol, and then, with r²SCAN+rVV10, the best at each charge that the defect held. A relaxation stops, often at its first step in the second functional, once it is predicted to gain under 4 meV more in the first or 8 meV in the second, and that gain is counted. One that runs out of steps may have up to 50 meV left. The size correction (after Kumagai and Oba) uses a static permittivity of 12.5 to 13.1 by axis.", "H₂ is taken as no richer than at 1000 K and 1 bar, and all else is at 0 K.", "Only its likeliest places were calculated, so a lower one may have been missed. Only the nearest neighbours are listed, so longer bonds may be left out. HSE06 often makes so wide a gap too narrow, by a few tenths of an eV or, in the widest, by over 2 eV, so levels may lie further from one edge or both than is given, and one just inside the true gap may be missed. The edges' error also passes into the formation energies of charged states, and of those with a shallow or localised carrier.", "The remaining notes are on the crystal's structure and ground state.", "Tb is calculated as trivalent, with its 4f electrons held in the core, so their moment and levels are left out. Its PAW file is pslibrary's, regenerated with an added f projector that was set by agreement with VASP.", "The gap in r²SCAN+rVV10 is usually too narrow, but the 4f levels that are left out, above all Pr's and Tb's, can really lie inside a wide gap, and make the real one narrower still."], "structure": {"cell": {"a": 4.088, "b": 18.367, "c": 12.823}, "sites": [["Sr", "4a", 0, 0.1168, 0], ["Sr", "4a", 0, 0.1248, 0.3561], ["Tb", "4a", 0, 0.2064, 0.655], ["Al", "4a", 0, 0.4425, 0.2549], ["Se", "4a", 0, 0.0423, 0.6505], ["Se", "4a", 0, 0.2941, 0.0053], ["Se", "4a", 0, 0.3166, 0.3137], ["Se", "4a", 0, 0.356, 0.6761], ["Se", "4a", 0, 0.4975, 0.9148]], "relaxed_in": "r²SCAN+rVV10", "starting_structure": "a calculated one from the Alexandria database"}, "values": {"host_band_gap_eV": 2.46, "stable_charges": [1, -1], "transition_levels": [{"charges": "+1/-1", "above_valence_band_eV": 1.66, "below_conduction_band_eV": 0.8}], "formation_energy_with_fermi_level_at_valence_band_top_eV": {"+1": 0.38, "0": 2.72, "-1": 3.69}, "formation_energy_with_fermi_level_in_mid_gap_eV": 1.61, "growth_for_these_energies": {"favours_the_defect": "most", "chemical_potentials_from_elements_at_0_K_eV": {"H": -0.71}, "in_equilibrium_with": ["H₂ gas at 1000 K and 1 bar"]}}, "ground_state": {"method": "r²SCAN+rVV10", "program": "our DFT code", "energy_above_hull_meV_per_atom": 8, "magnetic_order_without_4f_moments": "none"}, "notes_on_the_results": {"notes": ["Aligned by the mean electrostatic potential, HSE06's valence-band top lies 0.30 eV below r²SCAN+rVV10's, and its conduction-band bottom 0.13 eV above r²SCAN+rVV10's, whose gap is 2.03 eV with the supercell's settings. The 4f electrons of Tb are held in the core, so any band edge, level or trapping that they would bring is left out. Unless it is said below, a deep level stays put while those edges move, so its depth changes by that edge's shift.", "The level (+1/−1) takes more than one electron at once (negative U), and there the charge 0 lies 0.69 eV higher.", "At a charge of +1, it has 1 Se at 1.55 Å. At a charge of −1, it has 2 Al at 2.04 to 2.21 Å, 1 Tb at 2.35 Å and 1 Sr at 2.37 Å."]}, "run_times": {"this_property": ["Our DFT code, r²SCAN single point, 2 runs (18 atoms): 32 s (20 k-points) and 84 s (80 k-points) on 4 vCPUs (Intel Xeon).", "Our DFT code, r²SCAN single point with band energies (18 atoms, 20 k-points, bands at 48 k-points): 29 s on 16 vCPUs (Intel Xeon).", "Our DFT code, r²SCAN single point with band energies, 2 runs (18 atoms): 26 s (20 k-points, bands at 9 k-points) and 61 s (81 k-points, bands at 4 k-points) on 4 vCPUs (Intel Xeon).", "Our DFT code, HSE06 single point (18 atoms, 20 k-points): 3.3 min on 16 vCPUs (Intel Xeon).", "Our DFT code, r²SCAN DFPT Γ-point phonons, permittivity and Born charges with their ground state (18 atoms, 40 k-points, 384-point k-mesh for the field's response in a reduced basis): 40 min on 16 vCPUs (Intel Xeon).", "pydefect, finite-size charge corrections, 11 runs: 2 to 3 s each on 4 vCPUs (AMD EPYC), summing to 24 s.", "Its runs, timed or not, include those on the perfect crystal, and any on an element, but not those behind its hull of competing phases."]}}